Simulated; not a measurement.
{"formula": "AlO(OH)", "space_group": "Pmn2_1", "property": "the elastic constants, and the bulk, shear and Young's moduli", "method": {"name": "small strains, starting from the crystal as relaxed in LAK", "program": "VASP 6.6.1", "run_in": "LAK", "as_run": ["VASP strained the relaxed crystal, in LAK."], "by_quantity": ["bulk modulus: LAK, Hill's mean"], "in_general": "The cell is strained slightly along each independent direction, its atoms are relaxed, and the elastic constants are read from the stresses, in the ground state's own method and magnetic order. The moduli are Hill's means for a dense polycrystal at 0 K. They say how a perfect crystal gives at first, and nothing of when it yields or breaks. Our DFT code, VASP or ABINIT gives the forces and stresses, and our own scripts fit the constants to them. Outside our DFT code they also relax the atoms, and they correct VASP's stress for its cutoff."}, "notes": ["VASP strained the relaxed crystal, in LAK."], "values": {"bulk_modulus_in_GPa": 156, "shear_modulus_in_GPa": 137, "Young's_modulus_in_GPa": 318}, "structure": {"cell": {"a": 2.839, "b": 4.272, "c": 4.748}, "sites": [["Al", "2a", 0, 0.2183, 0], ["O", "2a", 0, -0.0035, 0.3373], ["O", "2a", 0, 0.5065, 0.6451], ["H", "2a", 0, 0.3191, 0.5197]], "relaxed_in": "LAK", "starting_structure": "a measured one from the Crystallography Open Database"}, "notes_on_the_results": {"notes": ["Elastic constants in GPa (atoms relaxed under strains of about 1%, x along a and y in the plane of a and b): C₁₁ = 438, C₁₂ = 70.7, C₁₃ = 110, C₂₂ = 294, C₂₃ = 17.2, C₃₃ = 323, C₄₄ = 145, C₅₅ = 134, C₆₆ = 127.", "A polycrystal, by Hill's mean: bulk modulus 156 GPa, shear modulus 137 GPa, Young's modulus 318 GPa, Poisson's ratio 0.16."]}, "run_times": {"this_calculation": ["The learned potential PET-OMat, finite-difference Hessian to precondition DFT's relaxation, 7 runs (8 atoms): 11 to 12 s each on 4 vCPUs (AMD EPYC), summing to 79 s.", "VASP, LAK relaxation in a fixed cell for the elastic constants, 6 runs (8 atoms, 320 k-points): from 64 s to 99 s (both of those: 4 steps) on 16 vCPUs, summing to 7.3 min.", "VASP, LAK relaxation in a fixed cell for the elastic constants (8 atoms, 320 k-points, 2 steps): 80 s on 4 vCPUs (AMD EPYC).", "Together these used 2.1 vCPU-hours."]}}